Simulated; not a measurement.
{"formula": "Co2N", "space_group": "Cmmm", "property": "Bader charges", "method": {"name": "r²SCAN, with Bader's analysis of the density", "program": "our DFT code", "known_error": "In our tests on over 100 crystals, our DFT code's and VASP's mean charges of an element differed by 0.01 e in the median, and by about 0.3 e at most, in perchlorates, where our DFT code's match a calculation with all the electrons."}, "notes": ["Sites are numbered by element in the order of the structure's list, and are given only where an element's atoms differ by 0.05 e or more.", "A Bader charge is not an oxidation state: in a salt it's usually smaller, and in an alloy it also counts how the atoms share the space.", "Our own script averages the atoms' charges, and gives any maximum of the density on a bond between two like atoms of a non-metal or metalloid to those atoms.", "Electrons between the atoms, as in an electride, count as an atom's unless the density has a maximum there.", "The remaining notes are on the crystal's structure and ground state.", "A real form can lie above another if it is made at high pressure or temperature. DFT can also misrank two forms, as r²SCAN puts rutile above anatase, and hcp Co above bcc.", "r²SCAN can give a metal moments that are too large, or that the real one lacks, and can choose the wrong order.", "r²SCAN puts the magnetic metals Cr, Fe and Co too low in energy beside many of their compounds, so this crystal's energy above the hull may be too high."], "caution": "The crystal's structure or ground state is in some doubt; see the notes after the results.", "values": {"mean_charges_e": {"Co": 0.64, "N": -1.28}, "charges_of_unlike_sites_e": {"Co1": 0.59, "Co2": 0.69, "N1": -1.32, "N2": -1.25}, "mean_basin_volumes_Å3": {"Co": 10.0, "N": 8.1}}, "structure": {"cell": {"a": 6.13, "b": 6.546, "c": 2.795}, "sites": [["Co", "4g", 0.2942, 0, 0], ["Co", "4j", 0, 0.2135, 0.5], ["N", "2a", 0, 0, 0], ["N", "2c", 0.5, 0, 0.5]], "relaxed_in": "r²SCAN", "starting_structure": "a calculated one from the Open Quantum Materials Database"}, "ground_state": {"method": "r²SCAN", "program": "our DFT code", "energy_above_hull_meV_per_atom": 204, "magnetic_order": "antiferromagnetic"}, "notes_on_the_results": {"notes": ["The remaining notes are on the crystal's structure and ground state.", "The crystal's relaxation began in space group P4_2/mnm with 6 atoms in the primitive cell, and didn't keep that symmetry.", "Another structure of this formula, a measured one (COD 1528414) in space group Pnnm, lies 7 meV per atom below the crystal."]}, "run_times": {"this_property": ["Our DFT code, r²SCAN single point with Bader charges (6 atoms, 1,536 k-points, spin-polarised): 3.0 min on 4 vCPUs (AMD EPYC)."]}}